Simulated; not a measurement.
{"formula": "Li2BaAl2Ge2", "space_group": "R-3m", "property": "relaxed structure and formation energy", "method": {"name": "r²SCAN", "program": "dft", "known_error": "On alloys and other crystals with few anions or none in our tests, it missed measured formation enthalpies by 0.05 eV per atom and volumes by 1.5% on average. Its competing phases and elements may have used any of our builds. Put on one zero, their energies agreed within 0.13 meV per atom in nine of ten, but about one magnetic run in fifty ended in another state."}, "notes": ["A learned potential took the relaxation's first steps, and DFT finished it. No distortion of lower symmetry was looked for, except any that an order of spins or orbitals brings, so the crystal may be unstable against one.", "The hull is built from a list of measured and predicted phases of these elements, in the same method. Most of those were relaxed by a learned potential and then loosely by DFT, which in a few left the potential's cell as it was.", "The states at the Fermi level are averaged over about 0.1 eV.", "Our list of phases has no other structure of this formula, so none was compared."], "values": {"formation_energy_eV_per_atom": -0.483, "energy_above_hull_meV_per_atom": 0, "cohesive_energy_eV_per_atom": 3.36, "band_gap_eV": 0.0, "states_at_fermi_level_per_eV_per_atom": 0.14, "unenhanced_sommerfeld_coefficient_mJ_per_K2_per_mol_of_atoms": 0.32, "density_g_per_cm3": 4.0, "volume_Å3_per_atom": 20.79, "magnetic_order": "none", "dimensions_of_bonding": 3, "is_polar": false, "nearest_neighbours_Å": {"Al–Ge": 2.64, "Li–Ge": 2.67, "Ba–Ge": 3.37}, "neighbours": {"Li": "4 Ge (1 at 2.67 and 3 at 3.05 Å), 6 Al (3 at 2.68 and 3 at 3.13 Å) and 3 Li at 2.68 Å", "Ba": "6 Ge at 3.37 Å [octahedron, angles 81 to 99°]", "Al": "3 Ge at 2.64 Å, 6 Li (3 at 2.68 and 3 at 3.13 Å) and 1 Al at 2.80 Å", "Ge": "3 Al at 2.64 Å, 4 Li (1 at 2.67 and 3 at 3.05 Å) and 3 Ba at 3.37 Å"}, "shortest_distances_of_other_pairs_Å": {"Ba–Al": 3.94, "Li–Ba": 3.97}, "lowest_mixture_of_other_formulas": [{"formula": "LiAlGe", "space_group": "F-43m", "share_of_atoms": 0.367, "formation_energy_eV_per_atom": -0.359, "structure_is_from": "the Materials Project"}, {"formula": "LiBa2AlGe2", "space_group": "Ibam", "share_of_atoms": 0.367, "formation_energy_eV_per_atom": -0.629, "structure_is_from": "Alexandria"}, {"formula": "Li5AlGe2", "space_group": "Pmmn", "share_of_atoms": 0.163, "formation_energy_eV_per_atom": -0.385, "structure_is_from": "our own calculations"}, {"formula": "BaAl4", "space_group": "I4/mmm", "share_of_atoms": 0.102, "formation_energy_eV_per_atom": -0.28, "structure_is_from": "the Materials Project"}], "energy_above_that_mixture_meV_per_atom": -29}, "structure": {"cell": {"a": 4.352, "c": 26.627}, "sites": [["Li", "6c", 0, 0, 0.1489], ["Ba", "3a", 0, 0, 0], ["Al", "6c", 0, 0, 0.4474], ["Ge", "6c", 0, 0, 0.2491]], "relaxed_in": "r²SCAN", "before_relaxation": {"source": "a calculated one from the Alexandria database", "space_group": "R-3m", "cell": {"a": 4.385, "c": 26.605}, "sites": [["Li", "6c", 0, 0, 0.1483], ["Ba", "3a", 0, 0, 0], ["Al", "6c", 0, 0, 0.4474], ["Ge", "6c", 0, 0, 0.2495]]}}, "notes_on_the_results": {"notes": ["The formation energy is relative to bcc Li, bcc Ba, fcc Al and diamond Ge.", "The relaxed crystal is itself among the listed phases, one from Alexandria.", "No moments survive from a start with parallel spins.", "It has no gap, as the valence and conduction bands overlap, by at least 0.65 eV."]}, "run_times": {"relaxation_and_ground_state": ["The learned potential PET-MAD, first guess at the structure, which DFT may not use (7 atoms): 14 s on 4 vCPUs (AMD EPYC).", "r²SCAN single point, 4 runs (7 atoms): from 6 s (64 k-points, spin-polarised) to 20 s (722 k-points) on 4 vCPUs (Intel Xeon), summing to 51 s.", "r²SCAN relaxation (7 atoms, 338 k-points, 6 steps): 20 s on 4 vCPUs (Intel Xeon).", "r²SCAN single point with band energies, 2 runs (7 atoms, 392 k-points): 16 s (bands at 17 k-points) and 20 s (bands at 156 k-points) on 4 vCPUs (Intel Xeon).", "r²SCAN single point with band energies (7 atoms, 392 k-points, bands at 541 k-points): 17 s on 16 vCPUs (Intel Xeon).", "Together these used 13 vCPU-minutes."]}}